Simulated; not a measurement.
{"material": "amorphous Al₈₂La₁₈ oxide", "nominal_atomic_percent": {"Al": 32.8, "La": 7.2, "O": 60.0}, "how_its_cells_were_made": "The learned potential PET-MAD-S 1.6 cooled 6 melts of about 100 atoms (starting temperature 3200 to 3700 K) at 69 to 81 K/ps, with its pressure corrected to DFT's, to 45% of their starting temperature, and then to 300 K in a few ps. VASP, in r²SCAN+rVV10 without spin, then relaxed each glass's atoms and volume at 0 K. Springs kept the hot anions from pairing. So fast a quench leaves more disorder than a real glass has, and the composition may really crystallise or unmix.", "cell": "Number 1 of 6. One cell's values scatter about the glass's.", "atoms_in_the_cell": {"Al": 33, "La": 7, "O": 60}, "structure": {"method": "A learned potential's quench, last relaxed in r²SCAN+rVV10 by our DFT code.", "cubic_cell_side_angstrom": 10.752, "positions_angstrom": {"Al": [[9.55, 8.6, 5.67], [8.18, 2.61, 9.42], [0.05, 5.59, 9.55], [2.04, 2.97, 1.42], [5.19, 4.45, 8.2], [10.32, 1.12, 8.25], [5.65, 7.58, 9.28], [7.36, 0.28, 6.7], [10.37, 6.26, 5.17], [6.63, 5.1, 5.62], [0.08, 10.09, 10.67], [5.47, 8.88, 1.19], [7.47, 5.23, 9.58], [3.38, 7.32, 7.98], [4.28, 8.97, 3.87], [9.21, 4.78, 0.97], [8.6, 9.22, 8.34], [1.59, 5.38, 7.35], [3.93, 0.38, 1.76], [2.77, 8.28, 0.16], [4.65, 1.31, 8.58], [9.34, 4.36, 7.38], [0.72, 8.54, 8.45], [6.35, 0.78, 0.43], [3.01, 5.45, 1.59], [1.86, 10.73, 7.16], [9.62, 1.89, 0.85], [2.08, 8.29, 5.68], [2.83, 4.08, 9.32], [7.89, 8.5, 0.14], [6.04, 8.25, 6.18], [0.3, 4.08, 3.13], [1.35, 2.72, 5.72]], "La": [[0.04, 7.58, 2.25], [4.47, 1.03, 5.34], [6.73, 6.27, 2.62], [3.62, 5.33, 4.73], [8.29, 2.84, 4.18], [7.83, 10.12, 3.2], [0.99, 0.44, 3.57]], "O": [[7.83, 1.4, 10.59], [5.05, 7.89, 7.57], [2.58, 1.38, 1.47], [3.86, 7.74, 9.67], [6.55, 4.36, 4.01], [4.47, 5.68, 2.47], [7.24, 0.92, 5.06], [3.84, 9.47, 0.97], [10.65, 5.24, 6.59], [9.39, 2.71, 8.09], [10.48, 1.04, 10.25], [8.87, 7.14, 4.85], [0.26, 9.88, 1.69], [1.29, 8.86, 10.2], [4.97, 0.73, 10.16], [2.27, 6.99, 1.24], [5.68, 8.54, 2.87], [9.38, 9.19, 10.06], [8.72, 0.24, 7.88], [6.04, 5.9, 8.89], [2.28, 8.77, 7.52], [2.53, 1.99, 4.66], [10.53, 5.83, 0.49], [6.88, 3.66, 8.95], [0.02, 2.95, 4.52], [5.26, 4.41, 6.46], [6.09, 7.54, 0.33], [3.39, 0.73, 7.51], [3.48, 5.44, 8.43], [9.12, 5.39, 8.84], [8.91, 1.29, 2.37], [0.58, 10.37, 8.37], [4.18, 3.06, 8.8], [7.29, 8.37, 9.15], [1.92, 10.1, 5.49], [9.27, 4.49, 2.67], [2.83, 4.15, 0.32], [1.12, 4.28, 8.87], [2.22, 4.1, 6.28], [5.17, 9.5, 5.3], [6.09, 6.74, 5.25], [7.56, 9.19, 6.54], [9.22, 3.39, 10.69], [5.99, 1.04, 7.44], [9.67, 9.95, 4.54], [0.31, 2.79, 1.72], [3.55, 10.48, 3.37], [8.13, 4.42, 6.17], [0.44, 7.84, 5.29], [0.99, 6.75, 8.61], [2.57, 6.64, 6.46], [2.15, 4.25, 2.68], [7.67, 5.45, 0.53], [0.77, 1.54, 6.91], [9.9, 8.43, 7.45], [6.9, 9.87, 0.78], [5.6, 0.93, 2.03], [8.52, 7.98, 1.74], [0.49, 5.72, 3.79], [3.1, 7.78, 4.29]]}}, "density": {"method": "The volume that VASP's r²SCAN+rVV10 gave after the learned potential's quench.", "known_error": "It was 4% from the measured density (root mean square) in 45 oxide glasses and dense films.", "g_per_cm3": 3.77}, "thermal_conductivity": {"method": "Calculated by the harmonic theory of Allen and Feldman, in r²SCAN+rVV10 without spin, by our plane-wave PAW DFT code. That relaxed the cell's atoms again at its volume, to 0.003 eV/Å, and found its force constants by perturbation theory, at 500 eV and Γ. They were interpolated to 4×4×4 wavevectors, with the long-ranged forces of the Born charges. A mode's diffusivity sums its couplings to the others by the heat flux, and we gave that sum's delta function a Gaussian's standard deviation of 1.4 meV, which is four spacings of the lower half of the modes. The modes have Bose–Einstein statistics, and the structure is frozen at every temperature. Anharmonicity, the long free paths of sound waves, any electrons' heat and a film's interfaces are left out.", "known_error": "It usually reads low, and it failed its check on films. For about 55 bulk oxide glasses at room temperature, it gave a median 0.8 of the measured value, and 0.65 to 1.1 for eight in ten. About a quarter of those were measured as diffusivities, which we multiplied by our own heat capacities. For 19 oxide and nitride films the median was 0.8 too, but that range was 0.5 to 1.6, and it predicted the changes between one laboratory's films no better than assuming none. In–Zn and In–Ga–Zn oxides read 0.45 to 0.75, and no oxide of Hf or Zr could be checked. Other temperatures are nearly unchecked, and the cold values can be much lower still, as Si₃N₄'s was at 100 K.", "at_300_k_w_per_m_k": 1.05, "along_x_y_and_z_at_300_k_w_per_m_k": [1.1, 1.05, 1.01], "by_temperature_w_per_m_k": {"100 K": 0.434, "150 K": 0.663, "200 K": 0.836, "250 K": 0.962, "300 K": 1.05, "400 K": 1.17, "500 K": 1.24, "600 K": 1.28}}, "dielectric_response": {"method": "Perturbation theory in r²SCAN+rVV10 by our DFT code, on a shifted 2×2×2 mesh, with the ions' part from the harmonic modes at Γ. One soft mode can dominate that part in a cell.", "known_error": "These weren't themselves checked against measurements. In 356 oxide cells both constants were a median 2% above those of a method in VASP, whose static constant erred by about 25% against measured oxides. That one was 1.6 to 1.8 times too high for five of nine films with much La or Zr, and only 0.4 to 0.6 of the four highest measured constants, those of Nb₂O₅, SrTa₂O₆, LaLuO₃ and a bismuth borate.", "electronic_dielectric_constant": 3.01, "static_dielectric_constant": 11.3, "mean_born_charges_e": {"Al": 2.71, "La": 3.89, "O": -1.94}}, "run_times": ["r²SCAN+rVV10 relaxation, perturbation theory with a field and Allen–Feldman sums in our DFT code (100 atoms): 419 s on 16 vCPUs (AMD EPYC)."]}